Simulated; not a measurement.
{"formula": "V2Rh3In", "space_group": "P4/mmm", "property": "orbital make-up of the electronic states", "method": {"name": "r²SCAN, with Löwdin's projections of the states", "program": "our DFT code", "known_error": "In our tests on 61 crystals, our DFT code and VASP agreed within 0.05 eV on a centre and 1 point on a share nine times in ten, but another choice of orbitals often changes a share by 10 to 60% of itself, and typically moves a centre by 0.1 eV, or by 0.3 for an early metal's d and 0.7 for a metal's p."}, "notes": ["Our DFT code projects the states on free atoms' orbitals, made orthogonal by Löwdin's method, and our own script averages over energy, so counts and shares are approximate.", "A shell's centre is the mean energy of the middle 80% of its filled states, over all its element's atoms, and its marks are the means around their 10% and 90% points. Its count includes its share of the bonds, so a formally empty shell has one too.", "Energies are from the Fermi level, and states are counted down to −12 eV, or −17 for V 3d, In 5s and In 5p. A shell may have gaps between its marks, so its centre is a mean and needn't be a level. Weight in a distant band can pull a mark far out, and the centre too.", "Densities of states are of both spins, and are converged to about 5%, except beside narrow peaks and in dips. Those at the Fermi level are averaged over about 0.1 eV, so beside a steep edge they take in its tail.", "The rest of the states lies in shells that aren't named, such as most elements' outer s, or in no orbital, as between the atoms. Most metals' empty p shells aren't projected on, so their neighbours' counts and shares take in part of that weight.", "These states are calculated without spin–orbit coupling, which would split In 5p.", "The remaining notes are on the crystal's structure and ground state.", "r²SCAN can give a metal moments that are too large, or that the real one lacks, and can choose the wrong order."], "caution": "The crystal's structure or ground state is in some doubt; see the notes after the results.", "structure": {"cell": {"a": 2.858, "c": 10.728}, "sites": [["V", "2g", 0, 0, 0.1619], ["Rh", "1c", 0.5, 0.5, 0], ["Rh", "2h", 0.5, 0.5, 0.3121], ["In", "1b", 0, 0, 0.5]], "relaxed_in": "r²SCAN", "starting_structure": "a calculated one from the Alexandria database"}, "values": {"filled_shells": {"V 3d": {"electrons_per_atom": 3.7, "centre_eV": -2.33, "lower_mark_eV": -4.7, "upper_mark_eV": -0.3}, "Rh 4d": {"electrons_per_atom": 8.3, "centre_eV": -3.13, "lower_mark_eV": -4.8, "upper_mark_eV": -1.3}, "In 5s": {"electrons_per_atom": 1.0, "centre_eV": -6.89, "lower_mark_eV": -9.9, "upper_mark_eV": -2.3}, "In 5p": {"electrons_per_atom": 2.2, "centre_eV": -4.19, "lower_mark_eV": -8.2, "upper_mark_eV": -1.0}}, "states_at_the_fermi_level_per_eV_per_atom": 0.6, "mean_states_per_eV_per_atom_in_ranges_from_the_fermi_level": {"−1.5 to 0 eV": 0.76, "−0.3 to 0 eV": 0.67, "0 to 0.3 eV": 0.65, "0 to 1.5 eV": 1.13}, "shares_at_the_fermi_level_percent": {"V 3d": 58, "Rh 4d": 30, "In 5p": 3, "In 5s": 1, "the rest": 8}, "states_at_the_fermi_level_per_eV_per_atom_of_its_element": {"V 3d": 1.05, "Rh 4d": 0.37, "In 5s": 0.028, "In 5p": 0.11}}, "ground_state": {"method": "r²SCAN", "program": "our DFT code", "energy_above_hull_meV_per_atom": 38, "magnetic_order": "antiferromagnetic", "kind_of_order_is_decided_in_this_method": false}, "notes_on_the_results": {"notes": ["Within 1.5 eV of the Fermi level the density of states, per eV and atom and averaged over about 0.1 eV, is highest (1.57) at +0.70 eV. Within 1.5 eV of the Fermi level it is lowest (0.60) at the Fermi level.", "The remaining notes are on the crystal's structure and ground state.", "The magnetic order is undecided, since the lowest states are too close to rank with confidence."]}, "run_times": {"this_property": ["Our DFT code, r²SCAN single point with density of states (6 atoms, 576 k-points, 3,174-point k-mesh for the density of states, spin-polarised): 40 s on 16 vCPUs (AMD EPYC)."]}}